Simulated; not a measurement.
{"formula": "Ce8CN3Cl4", "space_group": "R-3m", "property": "Bader charges", "method": {"name": "r²SCAN, with Bader's analysis of the density", "program": "our DFT code", "known_error": "In our tests on over 100 crystals, our DFT code's and VASP's mean charges of an element differed by 0.01 e in the median, and by about 0.3 e at most, in perchlorates, where our DFT code's match a calculation with all the electrons."}, "notes": ["A Bader charge is not an oxidation state: in a salt it's usually smaller, and in an alloy it also counts how the atoms share the space.", "Our own script averages the atoms' charges, and gives any maximum of the density on a bond between two like atoms of a non-metal or metalloid to those atoms.", "Electrons between the atoms, as in an electride, count as an atom's unless the density has a maximum there.", "The remaining notes are on the crystal's structure and ground state.", "r²SCAN leaves the 4f electron of trivalent Ce at the Fermi level, which can make an insulator a metal. A partly filled 4f shell has several states in r²SCAN, and a calculation can end in one that is up to 0.1 eV per atom above the lowest.", "r²SCAN can give a metal moments that are too large, or that the real one lacks, and can choose the wrong order."], "caution": "The crystal's structure or ground state is in some doubt; see the notes after the results.", "values": {"mean_charges_e": {"Ce": 1.38, "C": -2.04, "N": -1.83, "Cl": -0.88}, "mean_basin_volumes_Å3": {"Ce": 21.7, "C": 17.1, "N": 14.4, "Cl": 25.2}}, "structure": {"cell": {"a": 7.362, "c": 21.379}, "sites": [["Ce", "6c", 0, 0, 0.2707], ["Ce", "18h", 0.1647, 0.8353, 0.6027], ["C", "3a", 0, 0, 0], ["N", "9e", 0.5, 0, 0], ["Cl", "3b", 0, 0, 0.5], ["Cl", "9d", 0.5, 0, 0.5]], "relaxed_in": "r²SCAN", "starting_structure": "a calculated one from the Alexandria database"}, "ground_state": {"method": "r²SCAN", "program": "our DFT code", "energy_above_hull_meV_per_atom": 0, "magnetic_order": "antiferromagnetic", "kind_of_order_is_decided_in_this_method": false}, "notes_on_the_results": {"notes": ["The remaining notes are on the crystal's structure and ground state.", "The magnetic order is undecided, since the lowest states are too close to rank with confidence.", "In its magnetic order, a distortion shifts atoms by up to 0.02 Å, which is averaged out in the structure that is given."]}, "run_times": {"this_property": ["Our DFT code, r²SCAN single point with Bader charges, with its SCF unconverged (16 atoms, 648 k-points, spin-polarised): 52 min on 16 vCPUs (Intel Xeon).", "Our DFT code, r²SCAN single point with Bader charges (16 atoms, 648 k-points, spin-polarised): 63 min on 32 vCPUs (Intel Xeon).", "Together these used 48 vCPU-hours."]}}